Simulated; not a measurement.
{"formula": "Mg2Cu2Au3", "space_group": "Cmmm", "property": "plasma frequency and Fermi velocity", "method": {"name": "r²SCAN", "program": "The DFT code and BoltzTraP2 26.3.1", "known_error": "In our tests on 28 metals, its plasma frequencies missed the measured ones by 13% in the median and were mostly too high, most of all in the magnets Fe and FeSn, at 1.7 and 2.6 times the measured."}, "notes": ["BoltzTraP2 interpolated the bands from 797 irreducible k-points. The sums over the Fermi surface are at 300 K, without spin–orbit coupling. The plasma frequency is Drude's, unscreened. All electrons are taken to have one mean free path λ, which isn't calculated. Correlations that make electrons heavier are left out."], "values": {"plasma_frequency_eV": 7.49, "rms_fermi_velocity_1e5_m_per_s": 10.8, "resistivity_times_mean_free_path_1e-16_ohm_m2": 9.96, "lowest_plasma_frequency_eV": 6.64, "highest_plasma_frequency_eV": 7.95, "resistivity_times_mean_free_path_along_best_axis_1e-16_ohm_m2": 8.51, "resistivity_times_mean_free_path_along_worst_axis_1e-16_ohm_m2": 13.0}, "structure": {"cell": {"a": 3.858, "b": 19.629, "c": 2.947}, "sites": [["Mg", "4i", 0, 0.079, 0], ["Cu", "4i", 0, 0.215, 0], ["Au", "2c", 0.5, 0, 0.5], ["Au", "4j", 0, 0.3404, 0.5]], "relaxed_in": "r²SCAN", "starting_structure": "a calculated one from the Alexandria database"}, "ground_state": {"method": "r²SCAN", "program": "dft", "energy_above_hull_meV_per_atom": 89, "magnetic_order": "none"}, "notes_on_the_results": {"notes": ["The plasma frequency is 7.95 eV along a, 7.82 along c and 6.64 along b, with a root mean square of 7.49. On their own k-mesh, these sums have 0.29 states per eV and atom at the Fermi level.", "The resistivity times λ is 8.51 × 10⁻¹⁶ Ω m² along c, 9.39 along a and 13.0 along b, with a harmonic mean of 9.96."]}, "run_times": {"this_property": ["r²SCAN single point with band energies (7 atoms, 360 k-points, bands at 125 k-points): 24 s on 4 vCPUs (Intel Xeon).", "r²SCAN single point with band energies, 4 runs (7 atoms, 360 k-points): from 6 s (bands at 345 k-points) to 26 s (bands at 320 k-points) on 16 vCPUs, summing to 53 s.", "BoltzTraP2, band interpolation and Boltzmann transport, 3 runs (7 atoms, 5 bands): from 16 s (125 irreducible k-points) to 17 s (797 irreducible k-points) on 4 vCPUs (AMD EPYC), summing to 50 s.", "Together these used 19 vCPU-minutes."]}}